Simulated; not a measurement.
{"material": "amorphous SiO₂/largely crystalline HfO₂ with an oxide layer of 50% Lu and 50% Nd", "family": "dipole layers between amorphous silica and largely crystalline hafnia", "design": {"dopant": "Lu", "codopant": "Nd", "share": 50}, "added_cations_1e14_per_cm2": {"Lu": 3.63, "Nd": 3.63}, "method": "Learned potentials made this structure. NEP89 quenched the two films, and PET-MAD relaxed them, and then, with every mass set to 25 u, melted the middle of the stack at 5000 K, held it at 3200 K for 4.5 ps, cooled it to 1400 K in 9 ps and then to 100 K, and relaxed it. r²SCAN in our DFT code at 500 eV (PAW, Γ point, dipole correction) then relaxed it for up to 12 steps, towards 0.12 eV/Å. Atoms tagged 0 stayed where the potentials put them, and those tagged 2 moved as one body. The undoped stacks' and crystalline oxides' values were calculated beforehand in our DFT code, with the same PAW files. A threshold shift is the vacuum step of a blank, which is the same stack with a layer of HfO₂, less this stack's. The learned potential is poor for open 4f shells, so it melted La in place of Nd, and only the DFT relaxation tells the two apart. There Nd is trivalent, with its 4f electrons held in the core, so their levels are left out of the gap.", "check_against_measurements": "This method missed its check: for six elements, differences between mean shifts were 0.32 V off, where 0.25 was allowed and predicting no change gives 0.44. That supports a large change's direction, and not its size. The other quantities are unchecked. No measured shift was compared for Lu. No measured shift was compared for Nd.", "limits": "There is no silicon channel, gate metal or fixed charge, and the layer was put at the interface by hand. The potentials have no explicit long-range electrostatics. PET-MAD's energies favour large dipoles more than r²SCAN's do, so it probably exaggerates differences between layers. The slab's free faces can set its gap. The melt's height is fixed by an assumed volume for each oxide, which the added thickness mostly repeats.", "note": "This is one small glass. Its step scatters from glass to glass by 0.6 to 1.2 V, depending on the layer, so only the mean of many is a prediction. A state's shares are as our DFT code divides it among the atoms, and another division would give other shares.", "caution": "Some of these results are doubtful; see the notes after them.", "zero_of_the_shifts": "The blank only adds HfO₂ to HfO₂, which should shift nothing, yet its vacuum step lies 0.26 ± 0.05 V from that of the stack with no layer, for an unknown cause. So the zero of these shifts is unsure by about that much, and those from the blank were mostly more negative than the measured ones.", "threshold_shift_of_all_cells_V": {"mean": -0.295, "standard_error": 0.064, "cells": 128, "mean_from_the_stack_with_no_layer": -0.03}, "r2SCAN": {"vacuum_step_hafnia_less_silica_eV": -0.443, "slab_gap_eV": 4.274, "highest_filled_state_shares": {"Si": 0.0, "O": 0.9, "Hf": 0.03, "Nd": 0.01, "Lu": 0.06}, "lowest_empty_state_shares": {"Si": 0.0, "O": 0.4, "Hf": 0.6, "Nd": 0.0, "Lu": 0.0}, "threshold_shift_V": -1.47, "largest_force_left_eV_per_angstrom": 0.141, "dopants": {"Lu": {"effective_coordination_number": 5.76, "oxygen_bond_angstrom": 2.244, "share_of_its_oxygens_on_Si": 0.35, "share_of_its_oxygens_on_Hf": 0.7}, "Nd": {"effective_coordination_number": 5.81, "oxygen_bond_angstrom": 2.408, "share_of_its_oxygens_on_Si": 0.82, "share_of_its_oxygens_on_Hf": 0.27}}, "Si_O_Si_bridges": 40, "oxygens_on_one_Si": 17, "O_O_bonds": 0}, "structure_from_the_learned_potentials": {"cell_angstrom": [10.5, 10.5, 29.0], "elements": "Si Si O O O O Si Si O Si Si Si O O Si O O O O O Si Si Si O Si Si O O Si Si O Si O O O O O Si Si O O O O O O O O O O O Si O Si O O O Si O O O Si O O O O O O O O Si Si O O O O O O O O Hf Hf O Hf Hf O O Hf O O Hf Hf O O O Hf O O O O O O O Hf O O Hf Hf Hf Hf O O Hf Hf O O O Hf Hf O O O O O O Hf O O Hf Hf O O O O Hf O O Hf O O O Hf O Hf O Nd O Nd O O Lu O O O Lu O Nd O O Lu O O Lu O Nd", "tags": "01010001011101111101010101100000111011110001101110110101101000011001101012222211222222211221121212121111111222211221222111212212121221111122111111111111111111111111", "positions_angstrom": [[0.085, 1.847, 6.131], [0.934, 7.984, 9.022], [5.733, 1.923, 8.793], [4.379, 3.881, 12.339], [9.48, 2.924, 5.499], [9.494, 8.159, 6.071], [8.336, 3.964, 6.126], [1.383, 9.154, 11.838], [6.788, 7.422, 5.841], [3.521, 2.924, 11.346], [6.979, 1.988, 9.848], [5.466, 0.718, 12.007], [6.843, 3.628, 5.552], [1.367, 7.762, 12.694], [4.262, 8.627, 11.246], [1.363, 0.644, 15.248], [7.881, 6.563, 15.39], [9.763, 2.626, 16.432], [8.656, 5.58, 6.022], [6.86, 8.827, 14.515], [0.212, 9.227, 6.422], [8.804, 4.158, 10.9], [4.4, 2.756, 8.398], [9.244, 3.754, 12.364], [8.275, 7.118, 6.502], [8.827, 7.081, 9.582], [0.877, 8.753, 10.394], [4.267, 8.167, 5.059], [3.259, 9.254, 5.81], [3.869, 7.798, 8.178], [1.657, 8.867, 5.698], [5.261, 3.991, 5.813], [3.074, 5.805, 14.11], [8.4, 5.705, 10.454], [0.398, 10.266, 12.42], [4.216, 2.88, 5.188], [5.462, 9.594, 11.771], [6.824, 1.407, 14.683], [6.781, 9.395, 16.062], [3.751, 3.389, 9.747], [1.594, 2.156, 5.582], [10.28, 0.24, 5.935], [2.362, 7.375, 8.606], [4.545, 8.078, 9.699], [1.999, 2.737, 11.746], [8.092, 7.309, 8.123], [8.366, 1.535, 9.155], [6.827, 1.027, 11.141], [7.28, 3.493, 10.484], [3.715, 9.208, 7.38], [3.892, 7.18, 13.927], [8.554, 8.34, 10.494], [5.203, 6.975, 5.738], [0.112, 5.662, 14.027], [8.313, 3.641, 7.707], [7.329, 7.229, 12.695], [6.916, 7.191, 14.245], [0.012, 2.103, 7.732], [10.371, 6.776, 9.121], [4.516, 6.73, 7.178], [3.172, 1.799, 5.859], [5.078, 5.465, 5.113], [3.427, 1.845, 7.47], [2.945, 9.5, 11.549], [9.885, 3.592, 9.831], [3.462, 0.288, 5.302], [4.916, 3.97, 7.425], [5.635, 1.177, 13.523], [9.667, 8.175, 14.128], [9.313, 2.744, 8.6], [0.477, 7.2, 13.904], [0.502, 9.185, 8.04], [0.068, 1.09, 18.67], [4.263, 4.284, 22.128], [1.786, 2.529, 23.886], [4.595, 6.034, 23.94], [9.845, 2.527, 23.94], [1.787, 6.032, 23.886], [1.37, 3.402, 15.001], [9.589, 7.698, 16.189], [3.152, 9.531, 22.413], [7.035, 9.533, 23.884], [5.74, 7.78, 23.514], [0.489, 4.276, 23.515], [4.263, 0.782, 22.129], [1.735, 7.782, 21.927], [0.488, 7.778, 23.514], [3.02, 9.586, 20.313], [0.577, 9.331, 19.75], [0.491, 0.777, 23.515], [8.403, 9.53, 22.412], [5.177, 1.299, 18.803], [6.728, 4.739, 13.502], [9.515, 0.779, 22.128], [3.948, 2.578, 17.984], [6.986, 7.778, 21.927], [6.325, 0.42, 15.901], [1.786, 9.529, 23.886], [2.055, 3.804, 17.79], [7.037, 6.033, 23.887], [7.95, 0.641, 18.346], [4.892, 3.977, 19.049], [9.44, 5.666, 18.706], [10.318, 3.924, 19.401], [5.824, 9.214, 19.66], [1.994, 7.84, 19.788], [1.748, 4.415, 19.734], [3.152, 6.034, 22.413], [5.738, 0.78, 23.515], [4.594, 9.53, 23.939], [7.033, 2.529, 23.884], [4.652, 6.992, 17.649], [9.47, 9.782, 18.512], [9.846, 6.028, 23.938], [1.735, 4.281, 21.93], [2.526, 0.914, 17.82], [8.402, 2.527, 22.414], [8.403, 6.028, 22.412], [4.592, 2.534, 23.941], [8.335, 9.527, 20.305], [2.623, 2.517, 20.148], [8.744, 7.645, 18.412], [9.513, 4.276, 22.129], [7.61, 2.574, 20.206], [3.153, 2.533, 22.412], [6.985, 0.78, 21.928], [4.053, 5.555, 16.523], [5.738, 4.282, 23.516], [1.18, 2.132, 16.524], [6.983, 4.282, 21.93], [8.134, 5.947, 20.345], [1.735, 0.783, 21.928], [9.514, 7.779, 22.125], [7.161, 7.831, 19.838], [10.121, 5.804, 16.805], [3.003, 6.029, 20.28], [6.61, 0.554, 19.809], [5.382, 6.658, 14.444], [4.264, 7.782, 22.126], [9.845, 9.528, 23.939], [1.786, 0.603, 19.728], [0.697, 6.316, 19.41], [6.622, 4.404, 19.779], [5.886, 6.407, 19.123], [8.678, 4.298, 14.771], [0.27, 9.064, 17.122], [0.532, 2.023, 13.208], [8.222, 1.012, 13.953], [4.001, 2.778, 16.063], [2.195, 9.386, 16.147], [7.856, 4.412, 18.186], [3.498, 8.528, 14.668], [8.309, 9.291, 16.587], [8.938, 2.516, 18.382], [1.164, 7.494, 15.393], [8.392, 9.451, 12.487], [2.928, 7.948, 17.951], [4.227, 1.433, 11.318], [1.818, 5.313, 15.819], [5.787, 8.403, 16.858], [4.238, 7.329, 12.246], [4.872, 4.187, 14.712], [6.73, 2.908, 15.262], [6.018, 5.504, 11.659]]}, "structure_after_r2SCAN": {"cell_angstrom": [10.5, 10.5, 29.0], "elements": "Si Si O O O O Si Si O Si Si Si O O Si O O O O O Si Si Si O Si Si O O Si Si O Si O O O O O Si Si O O O O O O O O O O O Si O Si O O O Si O O O Si O O O O O O O O Si Si O O O O O O O O Hf Hf O Hf Hf O O Hf O O Hf Hf O O O Hf O O O O O O O Hf O O Hf Hf Hf Hf O O Hf Hf O O O Hf Hf O O O O O O Hf O O Hf Hf O O O O Hf O O Hf O O O Hf O Hf O Nd O Nd O O Lu O O O Lu O Nd O O Lu O O Lu O Nd", "tags": "01010001011101111101010101100000111011110001101110110101101000011001101012222211222222211221121212121111111222211221222111212212121221111122111111111111111111111111", "positions_angstrom": [[0.085, 1.847, 6.131], [0.91, 7.94, 8.986], [5.733, 1.923, 8.793], [4.454, 3.87, 12.211], [9.48, 2.924, 5.499], [9.494, 8.159, 6.071], [8.336, 3.964, 6.126], [1.314, 9.143, 11.779], [6.788, 7.422, 5.841], [3.496, 2.909, 11.29], [6.974, 1.969, 9.833], [5.372, 0.671, 11.855], [6.843, 3.628, 5.552], [1.328, 7.778, 12.67], [4.193, 8.559, 11.23], [0.955, 0.624, 15.107], [7.748, 6.503, 15.185], [9.215, 2.581, 16.291], [8.656, 5.58, 6.022], [6.693, 8.633, 14.293], [0.212, 9.227, 6.422], [8.751, 4.14, 10.905], [4.4, 2.756, 8.398], [9.138, 3.653, 12.358], [8.275, 7.118, 6.502], [8.844, 7.06, 9.566], [0.824, 8.648, 10.37], [4.267, 8.167, 5.059], [3.259, 9.254, 5.81], [3.869, 7.798, 8.178], [1.657, 8.867, 5.698], [5.261, 3.991, 5.813], [2.889, 5.69, 13.959], [8.35, 5.682, 10.427], [0.317, 10.267, 12.294], [4.216, 2.88, 5.188], [5.39, 9.55, 11.678], [6.741, 1.398, 14.426], [6.593, 9.329, 15.774], [3.724, 3.438, 9.706], [1.594, 2.156, 5.582], [10.28, 0.24, 5.935], [2.362, 7.375, 8.606], [4.558, 7.975, 9.697], [2.009, 2.745, 11.791], [8.092, 7.309, 8.123], [8.367, 1.538, 9.146], [6.782, 0.949, 11.057], [7.224, 3.487, 10.471], [3.715, 9.208, 7.38], [3.689, 7.092, 13.872], [8.623, 8.326, 10.459], [5.203, 6.975, 5.738], [-0.064, 5.648, 13.776], [8.313, 3.641, 7.707], [6.971, 7.276, 12.378], [6.703, 6.877, 13.961], [0.012, 2.103, 7.732], [10.362, 6.71, 9.041], [4.516, 6.73, 7.178], [3.172, 1.799, 5.859], [5.078, 5.465, 5.113], [3.427, 1.845, 7.47], [2.888, 9.464, 11.475], [9.857, 3.59, 9.847], [3.462, 0.288, 5.302], [4.916, 3.97, 7.425], [5.486, 1.171, 13.348], [9.523, 8.149, 13.941], [9.313, 2.744, 8.6], [0.331, 7.174, 13.762], [0.502, 9.185, 8.04], [-0.315, 1.073, 18.366], [3.757, 4.265, 21.915], [1.28, 2.509, 23.672], [4.089, 6.014, 23.726], [9.339, 2.507, 23.727], [1.28, 6.012, 23.673], [0.775, 3.339, 14.91], [9.345, 7.622, 15.999], [2.646, 9.511, 22.199], [6.529, 9.513, 23.671], [5.234, 7.76, 23.301], [-0.017, 4.256, 23.302], [3.757, 0.762, 21.915], [1.229, 7.762, 21.714], [-0.018, 7.758, 23.301], [2.568, 9.582, 20.115], [0.128, 9.344, 19.597], [-0.015, 0.757, 23.302], [7.897, 9.51, 22.199], [4.779, 1.258, 18.507], [6.66, 5.141, 13.409], [9.009, 0.759, 21.914], [3.569, 2.572, 17.706], [6.479, 7.758, 21.714], [6.241, 0.393, 15.618], [1.28, 9.51, 23.672], [1.652, 3.692, 17.567], [6.531, 6.013, 23.674], [7.541, 0.57, 18.161], [4.422, 3.912, 18.9], [9.017, 5.613, 18.488], [9.906, 3.889, 19.212], [5.37, 9.151, 19.44], [1.539, 7.831, 19.563], [1.34, 4.388, 19.521], [2.646, 6.014, 22.2], [5.232, 0.76, 23.302], [4.088, 9.51, 23.726], [6.527, 2.51, 23.671], [4.302, 7.154, 17.444], [9.07, 9.718, 18.299], [9.34, 6.008, 23.724], [1.229, 4.261, 21.716], [2.149, 0.9, 17.601], [7.896, 2.508, 22.2], [7.896, 6.008, 22.199], [4.086, 2.514, 23.727], [7.883, 9.481, 20.09], [2.16, 2.488, 19.978], [8.367, 7.595, 18.203], [9.007, 4.256, 21.915], [7.13, 2.544, 20.012], [2.646, 2.513, 22.199], [6.479, 0.76, 21.715], [3.569, 5.674, 16.51], [5.231, 4.262, 23.303], [0.623, 2.034, 16.443], [6.477, 4.262, 21.716], [7.694, 5.917, 20.128], [1.229, 0.763, 21.714], [9.008, 7.759, 21.912], [6.742, 7.794, 19.617], [9.793, 5.674, 16.606], [2.542, 6.023, 20.081], [6.15, 0.491, 19.573], [5.138, 6.612, 14.505], [3.758, 7.762, 21.913], [9.339, 9.508, 23.726], [1.375, 0.586, 19.517], [0.291, 6.287, 19.129], [6.157, 4.39, 19.565], [5.462, 6.379, 18.885], [8.65, 4.303, 14.709], [-0.004, 8.977, 17.013], [0.368, 1.936, 13.079], [8.116, 0.944, 13.698], [3.825, 2.927, 15.827], [1.877, 9.368, 16.029], [7.419, 4.368, 17.983], [3.25, 8.438, 14.608], [8.118, 9.256, 16.346], [8.479, 2.469, 18.258], [0.928, 7.387, 15.302], [8.179, 9.348, 12.443], [2.591, 8.094, 17.819], [4.168, 1.41, 11.129], [1.587, 5.193, 15.657], [5.582, 8.476, 16.691], [4.126, 7.246, 12.199], [4.783, 4.21, 14.46], [6.632, 2.945, 14.865], [5.916, 5.544, 11.347]]}, "notes_on_the_results": {"known_limit": "Where our DFT code holds a lanthanide's 4f shell in the core, it uses pslibrary's PAW files with an added f projector. That projector was set by agreement with VASP, so a repeat in VASP isn't wholly independent. "}, "run_times": ["melt and quench of 2 cells with the learned potential PET-MAD, 64 runs (164 atoms): 2,451 to 6,297 s each on 4 vCPUs (AMD EPYC, Intel Xeon).", "r²SCAN relaxation in our DFT code, 128 runs (164 atoms): 128 to 1,250 s each on 16 vCPUs (AMD EPYC, Intel Xeon).", "HSE06 single point in our DFT code, 4 runs (164 atoms): 422 to 1,020 s each on 16 vCPUs (AMD EPYC, Intel Xeon)."]}